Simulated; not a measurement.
{"formula": "U2Ru2Sn", "space_group": "P4/mbm", "property": "magnetic ordering temperature, exchange couplings and magnons", "method": {"name": "r²SCAN linear response, with a classical Monte Carlo", "program": "The DFT code and UppASD 6.0.2"}, "notes": ["The spins are turned slightly, with all the electrons free to relax, and the energy is mapped on E = −Σ J e·e over pairs of unit vectors, so a positive J favours parallel spins.", "The response is on a k-mesh of 500 points, with 112 empty bands and a smearing of 0.1 eV.", "The Curie–Weiss temperature is much rougher than an ordering temperature, and can have the wrong sign where couplings compete.", "The remaining notes are on the crystal's structure and ground state.", "A partly filled 5f shell has several states in r²SCAN, and a calculation can end in one that is up to 0.1 eV per atom above the lowest, with another gap and another ranking of the magnetic orders. In our tests, r²SCAN's volumes for metals with moments on uranium ran from 4% too small to 7% too large.", "DFT can miss strong correlation in the 5f bands of uranium, so the real states at the Fermi level may be quite different.", "r²SCAN can give a metal moments that are too large, or that the real one lacks, and can choose the wrong order."], "caution": "Some of these results are doubtful; see the notes after them.", "structure": {"cell": {"a": 7.533, "c": 3.559}, "sites": [["U", "4g", 0.1644, 0.6644, 0], ["Ru", "4h", 0.3573, 0.8573, 0.5], ["Sn", "2b", 0, 0, 0.5]], "relaxed_in": "r²SCAN", "starting_structure": "a calculated one from the Materials Project"}, "values": {"curie_temperature_K": null}, "measured": ["Measurements find no magnetic order, at a low temperature, by specific heat (quoted by Troć, Materials Science-Poland, 2006)."], "ground_state": {"method": "r²SCAN", "program": "dft", "energy_above_hull_meV_per_atom": 14, "magnetic_order": "ferromagnetic"}, "notes_on_the_results": {"notes": ["Because of the f moments of U, none of the figures below is given as a value.", "In this calculation it is a metal. Its spins are U 1.97 and Ru 0.33 μB, with what they induce around them. Spin–orbit coupling is left out, and the functional describes the f moments of U badly, so what follows may be far from the truth.", "The chief couplings in meV, each with the first atom's number of such neighbours and how their spins lie: U–Ru −21.9 (2 at 2.72 Å, opposed), −14.3 (4 at 2.92 Å, opposed); Ru–Ru −0.26 (1 at 3.04 Å, parallel), +1.8 (2 at 3.56 Å, parallel); U–U −1.9 (1 at 3.50 Å, parallel), −9.2 (2 at 3.56 Å, parallel), −2.2 (4 at 3.98 Å, parallel), +18.2 (2 at 4.99 Å, parallel), +1.9 (8 at 5.34 Å, parallel). They are chosen by strength, number and nearness, and the strongest left out is U–U −1.9 (2 at 7.93 Å, parallel).", "All of one atom's couplings add up to: U +136, Ru +103 meV. In such a sum each counts as positive where it favours this order. The model fades them out between 7 and 14 Å, and each sum is of the faded ones, though the chief couplings are given whole. In the model, parallel spins lie 105 meV per spin above this order, with the structure held.", "In the model this order is stable against every small turn, so no spiral, canting or other order lies lower.", "In a classical Monte Carlo (UppASD) it orders at 359 K, against 467 K in mean field. Pairs with the small moments of Ru carry 66% of the couplings. Such moments change their size as they turn, which the model leaves out, so the temperatures are rough. The Curie–Weiss temperature is −17 K. In a ferrimagnet the Curie–Weiss temperature describes only the susceptibility far above the transition, and says little about the transition itself.", "Magnons, by UppASD's linear spin-wave theory without anisotropy: their band is 656 meV wide, and the stiffness D of ħω = Dq² is 670 meV Å², the geometric mean of three principal values that run from 600 to 840. That is an exchange stiffness A of 8.7 pJ/m. The higher magnons would be broadened by the electrons' spin flips.", "The remaining notes are on the crystal's structure and ground state.", "The ground state's moments on uranium are the spins alone, without the orbital moments that spin–orbit coupling brings. The real moments on uranium, and their order, may be quite different, and in many such metals they vanish.", "Spin–orbit coupling takes the ground state's density of states at the Fermi level from 0.97 to 1.20 per eV per atom. So large a change may come from a sharp peak, and is then unreliable."]}, "run_times": {"this_property": ["r²SCAN single point (10 atoms, 72 k-points, spin-polarised, light settings): 29 s on 4 vCPUs (AMD EPYC).", "r²SCAN single point with exchange couplings (10 atoms, 500 k-points, spin-polarised): 48 min on 16 vCPUs (AMD EPYC).", "UppASD, classical Heisenberg Monte Carlo temperature scan with the model's ground state and spin waves (8 spins and 1,834 couplings per cell, supercells of some thousands of spins): 24 s on 16 vCPUs (Intel Xeon).", "Together these used 13 vCPU-hours."]}}